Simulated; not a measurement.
{"formula": "Zn2(SeO3)Cl2", "space_group": "P2_1/c", "property": "orbital make-up of the electronic states", "method": {"name": "r²SCAN+rVV10, with Löwdin's projections of the states", "program": "our DFT code", "known_error": "In our tests on 61 crystals, our DFT code and VASP agreed within 0.05 eV on a centre and 1 point on a share nine times in ten, but another choice of orbitals often changes a share by 10 to 60% of itself, and typically moves a centre by 0.1 eV, or by 0.3 for an early metal's d and 0.7 for a metal's p."}, "notes": ["Our DFT code projects the states on free atoms' orbitals, made orthogonal by Löwdin's method, and our own script averages over energy, so counts and shares are approximate.", "A shell's centre is the mean energy of the middle 80% of its filled states, over all its element's atoms, and its marks are the means around their 10% and 90% points. Its count includes its share of the bonds, so a formally empty shell has one too.", "What a shell has below the lowest energy that is counted, as in the 2s bands of N, O and F, is left out, so its count can be short.", "In our tests against measurement (in arXiv:1505.05245 and arXiv:2007.11150), r²SCAN put the d states of Zn and Cd 1.6 to 3.2 eV too high.", "Energies are from the valence-band top, and states are counted down to −12 eV, or −17 for Zn 3d. A shell may have gaps between its marks, so its centre is a mean and needn't be a level. Weight in a distant band can pull a mark far out, and the centre too.", "The shares of the highest filled and the lowest empty state are means over any states that are degenerate with them. Those within 0.3 eV can differ, since a flatter band nearby can outweigh that state.", "The rest of the states lies in shells that aren't named, such as most elements' outer s, or in no orbital, as between the atoms. Most metals' empty p shells aren't projected on, so their neighbours' counts and shares take in part of that weight.", "These states are calculated without spin–orbit coupling, which would split Se 4p.", "The remaining notes are on the crystal's structure and ground state.", "The gap in r²SCAN+rVV10 is typically 20 to 30% too narrow, by our tests."], "structure": {"cell": {"a": 7.581, "b": 10.216, "c": 7.603, "beta": 99.63}, "sites": [["Zn", "4e", 0.0872, 0.2213, 0.127], ["Zn", "4e", 0.2309, 0.5129, 0.8929], ["Se", "4e", 0.19, 0.0323, 0.8148], ["Cl", "4e", 0.2259, 0.7223, 0.9663], ["Cl", "4e", 0.4044, 0.0991, 0.2394], ["O", "4e", 0.0143, 0.0459, 0.2203], ["O", "4e", 0.1249, 0.1831, 0.8786], ["O", "4e", 0.1971, 0.0899, 0.6044]], "relaxed_in": "r²SCAN+rVV10", "starting_structure": "a measured one from the Crystallography Open Database"}, "values": {"filled_shells": {"Zn 3d": {"electrons_per_atom": 10.0, "centre_eV": -4.46, "lower_mark_eV": -5.4, "upper_mark_eV": -2.6}, "Se 4p": {"electrons_per_atom": 2.1, "centre_eV": -4.87, "lower_mark_eV": -6.7, "upper_mark_eV": -1.4}, "Cl 3p": {"electrons_per_atom": 5.7, "centre_eV": -1.33, "lower_mark_eV": -3.8, "upper_mark_eV": -0.3}, "O 2p": {"electrons_per_atom": 5.0, "centre_eV": -3.1, "lower_mark_eV": -6.7, "upper_mark_eV": -0.6}}, "shares_within_0.3_eV_of_the_valence_band_top_percent": {"Cl 3p": 54, "O 2p": 30, "Zn 3d": 9, "Se 4p": 3, "the rest": 4}, "shares_within_0.3_eV_of_the_conduction_band_bottom_percent": {"Se 4p": 51, "O 2p": 22, "Cl 3p": 3, "the rest": 25}, "shares_of_the_highest_filled_state_percent": {"Cl 3p": 57, "O 2p": 27, "Zn 3d": 7, "Se 4p": 4, "the rest": 5}, "shares_of_the_lowest_empty_state_percent": {"Se 4p": 55, "O 2p": 20, "Cl 3p": 2, "the rest": 23}}, "ground_state": {"method": "r²SCAN+rVV10", "program": "our DFT code", "energy_above_hull_meV_per_atom": 1, "magnetic_order": "none"}, "run_times": {"this_property": ["Our DFT code, r²SCAN+rVV10 single point with density of states (32 atoms, 48 k-points, 384-point k-mesh for the density of states): 2.1 min on 16 vCPUs (AMD EPYC)."]}}